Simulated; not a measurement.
{"formula": "Ca3Ni4Ge4", "space_group": "I-43m", "property": "relaxed structure and formation energy", "method": {"name": "r²SCAN", "program": "dft", "known_error": "On alloys and other crystals with few anions or none in our tests, it missed measured formation enthalpies by 0.05 eV per atom and volumes by 1.5% on average. Its competing phases and elements may have used any of our builds. Put on one zero, their energies agreed within 0.13 meV per atom in nine of ten, but about one magnetic run in fifty ended in another state."}, "notes": ["A learned potential took the relaxation's first steps, and DFT finished it. No distortion of lower symmetry was looked for, except any that an order of spins or orbitals brings, so the crystal may be unstable against one.", "The hull is built from a list of measured and predicted phases of these elements, in the same method. Most of those were relaxed by a learned potential and then loosely by DFT, which in a few left the potential's cell as it was.", "In our tests the cohesive energies of 22 transition metals missed by 0.4 eV per atom on average, and a compound carries its elements' errors in proportion.", "The states at the Fermi level are averaged over about 0.1 eV.", "The formation energy is relative to fcc Ca, ferromagnetic fcc Ni and diamond Ge.", "Our list of phases has no other structure of this formula, so none was compared."], "values": {"formation_energy_eV_per_atom": -0.574, "energy_above_hull_meV_per_atom": 0, "cohesive_energy_eV_per_atom": 4.24, "band_gap_eV": 0.0, "states_at_fermi_level_per_eV_per_atom": 0.69, "unenhanced_sommerfeld_coefficient_mJ_per_K2_per_mol_of_atoms": 1.62, "density_g_per_cm3": 5.53, "volume_Å3_per_atom": 17.61, "magnetic_order": "none", "dimensions_of_bonding": 3, "is_polar": false, "nearest_neighbours_Å": {"Ni–Ge": 2.28, "Ca–Ge": 2.99}, "neighbours": {"Ca": "8 Ge (4 at 2.99 and 4 at 3.49 Å), 4 Ni at 3.01 Å and 4 Ca at 3.65 Å", "Ni": "4 Ge (1 at 2.28 and 3 at 2.41 Å), 3 Ni at 2.68 Å and 3 Ca at 3.01 Å", "Ge": "4 Ni (1 at 2.28 and 3 at 2.41 Å) and 6 Ca (3 at 2.99 and 3 at 3.49 Å)"}, "shortest_distances_of_other_pairs_Å": {"Ge–Ge": 3.85}, "lowest_mixture_of_other_formulas": [{"formula": "CaNiGe", "space_group": "P2_1/c", "share_of_atoms": 0.545, "formation_energy_eV_per_atom": -0.585, "structure_is_from": "Alexandria"}, {"formula": "CaNi2Ge2", "space_group": "I4/mmm", "share_of_atoms": 0.455, "formation_energy_eV_per_atom": -0.557, "structure_is_from": "the Materials Project"}], "energy_above_that_mixture_meV_per_atom": -1}, "structure": {"cell": {"a": 7.291}, "sites": [["Ca", "6b", 0, 0.5, 0.5], ["Ni", "8c", 0.13, 0.13, 0.13], ["Ge", "8c", 0.3103, 0.3103, 0.3103]], "relaxed_in": "r²SCAN", "before_relaxation": {"source": "a calculated one from the Alexandria database", "space_group": "I-43m", "cell": {"a": 7.364}, "sites": [["Ca", "6b", 0, 0.5, 0.5], ["Ni", "8c", 0.1304, 0.1304, 0.1304], ["Ge", "8c", 0.3104, 0.3104, 0.3104]]}}, "notes_on_the_results": {"notes": ["The relaxed crystal is itself among the listed phases, one from Alexandria.", "Weak moments appear on a coarse mesh of k-points, but not on the finest."]}, "run_times": {"relaxation_and_ground_state": ["The learned potential PET-OMat, first guess at the structure, which DFT may not use (11 atoms): 7 s on 4 vCPUs (Intel Xeon).", "r²SCAN single point, 12 runs: from 5 s (11 atoms, 6×6×6 k-mesh, light settings) to 84 s (22 atoms, 108 k-points, spin-polarised, light settings) on 4 vCPUs, summing to 6.2 min.", "r²SCAN single point (22 atoms, 108 k-points, spin-polarised, light settings): 26 s on 16 vCPUs (AMD EPYC).", "r²SCAN relaxation, 2 runs (11 atoms, 6×6×6 k-mesh, spin-polarised, 4 steps): 25 to 54 s each on 4 vCPUs.", "r²SCAN single point with band energies (11 atoms, 7×7×7 k-mesh, bands at 68 k-points): 54 s on 4 vCPUs (Intel Xeon Platinum 8488C).", "Together these used 41 vCPU-minutes."]}}